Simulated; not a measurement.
{"formula": "ScNiGe", "space_group": "Pnma", "property": "orbital make-up of the electronic states", "method": {"name": "r²SCAN, with Löwdin's projections of the states", "program": "our DFT code", "known_error": "In our tests on 61 crystals, our DFT code and VASP agreed within 0.05 eV on a centre and 1 point on a share nine times in ten, but another choice of orbitals often changes a share by 10 to 60% of itself, and typically moves a centre by 0.1 eV, or by 0.3 for an early metal's d and 0.7 for a metal's p."}, "notes": ["Our DFT code projects the states on free atoms' orbitals, made orthogonal by Löwdin's method, and our own script averages over energy, so counts and shares are approximate.", "A shell's centre is the mean energy of the middle 80% of its filled states, over all its element's atoms, and its marks are the means around their 10% and 90% points. Its count includes its share of the bonds, so a formally empty shell has one too.", "Energies are from the Fermi level, and states are counted down to −12 eV, or −17 for Sc 3d, Ge 4s and Ge 4p. A shell may have gaps between its marks, so its centre is a mean and needn't be a level. Weight in a distant band can pull a mark far out, and the centre too.", "Densities of states are of both spins, and are converged to about 5%, except beside narrow peaks and in dips. Those at the Fermi level are averaged over about 0.1 eV, so beside a steep edge they take in its tail.", "The rest of the states lies in shells that aren't named, such as most elements' outer s, or in no orbital, as between the atoms. Most metals' empty p shells aren't projected on, so their neighbours' counts and shares take in part of that weight.", "The d shell of Sc is wide enough to take in part of the neighbours' states, so its weight in the filled states and at the Fermi level can be too high."], "caution": "The crystal's structure or ground state is in some doubt; see the notes after the results.", "structure": {"cell": {"a": 6.464, "b": 4.064, "c": 7.034}, "sites": [["Sc", "4c", 0.0063, 0.25, 0.2078], ["Ni", "4c", 0.3126, 0.25, 0.9207], ["Ge", "4c", 0.2044, 0.25, 0.5927]], "relaxed_in": "r²SCAN", "starting_structure": "a calculated one from the Materials Project"}, "values": {"filled_shells": {"Sc 3d": {"electrons_per_atom": 1.9, "centre_eV": -2.24, "lower_mark_eV": -6.5, "upper_mark_eV": -0.4}, "Ni 3d": {"electrons_per_atom": 8.9, "centre_eV": -2.1, "lower_mark_eV": -3.4, "upper_mark_eV": -1.0}, "Ge 4s": {"electrons_per_atom": 1.4, "centre_eV": -9.25, "lower_mark_eV": -10.4, "upper_mark_eV": -5.9}, "Ge 4p": {"electrons_per_atom": 3.4, "centre_eV": -3.23, "lower_mark_eV": -5.2, "upper_mark_eV": -0.7}}, "states_at_the_fermi_level_per_eV_per_atom": 0.43, "mean_states_per_eV_per_atom_in_ranges_from_the_fermi_level": {"−1.5 to 0 eV": 0.75, "−0.3 to 0 eV": 0.51, "0 to 0.3 eV": 0.38, "0 to 1.5 eV": 0.51}, "shares_at_the_fermi_level_percent": {"Sc 3d": 37, "Ni 3d": 34, "Ge 4p": 23, "Ge 4s": 1, "the rest": 6}, "states_at_the_fermi_level_per_eV_per_atom_of_its_element": {"Sc 3d": 0.48, "Ni 3d": 0.44, "Ge 4s": 0.012, "Ge 4p": 0.3}}, "ground_state": {"method": "r²SCAN", "program": "our DFT code", "energy_above_hull_meV_per_atom": 0, "magnetic_order": "none"}, "notes_on_the_results": {"notes": ["Within 1.5 eV of the Fermi level the density of states, per eV and atom and averaged over about 0.1 eV, is highest (1.09) at −1.25 eV. It stays above half of that from −2.38 to −0.23 eV. Within 1.5 eV of the Fermi level it is lowest (0.33) at +0.40 eV.", "The remaining notes are on the crystal's structure and ground state.", "Learned potentials relaxed some other structures of this formula and put them higher, and DFT didn't calculate them, so one may still be lower."]}, "run_times": {"this_property": ["Our DFT code, r²SCAN single point with density of states (12 atoms, 270 k-points, 1,600-point k-mesh for the density of states): 27 s on 16 vCPUs (AMD EPYC)."]}}